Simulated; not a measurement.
{"formula": "AlAm2TaO6", "space_group": "I4/m", "property": "effective masses", "method": {"name": "r²SCAN without spin–orbit coupling or phonons, as the bare bands' conductivity masses, averaged over each edge's carriers at 300 K", "program": "The DFT code and BoltzTraP2 26.3.1"}, "notes": ["A carrier's mass is the harmonic mean over directions.", "The distance to the next band is the least at one k-point, among the states within 0.1 eV of the edge.", "The moments are held in their order, which a real crystal may have lost at 300 K. Another order, even of nearly the same energy, can halve or double a heavy mass.", "In reality an actinide's 5f bands are much changed by spin–orbit coupling and by correlation, which are left out, so the figures for any edge that is made of them are only a rough guide.", "The remaining notes are on the crystal's structure and ground state.", "Nearly all the compounds of Am from which the hull is built are copies of like elements' compounds, so a missing competing phase is likelier than usual.", "A partly filled 5f shell has several states in r²SCAN, and a calculation can end in one that is up to 0.1 eV per atom above the lowest, with another gap and another ranking of the magnetic orders. In our tests against measurement, r²SCAN bound trivalent americium too weakly, by about 0.8 eV for each Am atom, and tetravalent by 0.4. So it can make americium divalent where it really isn't.", "The ground state's moments on americium are the spins alone, without the orbital moments that spin–orbit coupling brings. In trivalent americium, the usual kind, the orbital moment cancels the spin, so americium may really have no moment.", "r²SCAN puts the filled 5f levels of americium too high and the empty ones too low, so the real gap may be much wider than r²SCAN's, as it was by 1.5 to 2 eV in our tests of three dioxides.", "The ground state's two gaps alone don't show whether spin–orbit coupling has inverted the bands.", "With spin–orbit coupling a gap in r²SCAN is usually too narrow, unless the bands are inverted, so it needn't be nearer the real one than the gap without.", "r²SCAN can choose the wrong magnetic order, or give one to a crystal that really has none."], "caution": "Some of these results are doubtful; see the notes after them.", "values": {"electron_mass_mₑ": 0.96, "electron_masses_by_direction_mₑ": {"in the ab plane": 1.2, "along c": 0.72}, "electron_density_of_states_mass_mₑ": 1.7, "effective_density_of_conduction_states_at_300_K_per_cm3": 5.8e+19, "conduction_bottom_at": "Γ", "distance_to_the_next_conduction_band_of_its_spin_eV": 0.0, "hole_mass_mₑ": 3.8, "hole_masses_by_direction_mₑ": {"in the ab plane": 3.2, "along c": 6.0}, "hole_density_of_states_mass_mₑ": 14, "effective_density_of_valence_states_at_300_K_per_cm3": 1.3e+21, "valence_top_at": "Γ", "distance_to_the_next_valence_band_of_its_spin_eV": 0.0}, "structure": {"cell": {"a": 5.493, "c": 7.842}, "sites": [["Al", "2a", 0, 0, 0], ["Am", "4d", 0, 0.5, 0.25], ["Ta", "2b", 0, 0, 0.5], ["O", "4e", 0, 0, 0.2443], ["O", "8h", 0.2116, 0.2763, 0]], "relaxed_in": "r²SCAN", "starting_structure": "a guess, made by putting other elements into another crystal's structure, with its cell estimated from like compounds, by learned potentials and a fit to DFT's volumes"}, "ground_state": {"method": "r²SCAN", "program": "dft", "energy_above_hull_meV_per_atom": 0, "magnetic_order": "antiferromagnetic"}, "notes_on_the_results": {"notes": ["Spin–orbit coupling, which is left out, takes much of r²SCAN's gap, so the real masses may be far from these, and even several times lighter.", "Two bands of one spin meet at the conduction bottom, to within 5 meV.", "The gap of these bands, 0.45 eV, is well under HSE06's, 1.31, so their edges may be other states than the real ones, or have other shapes."], "on_the_method": {"known_error": "We have no test on magnets or on bands as narrow as its holes', whose masses depend strongly on the functional, and whose real carriers often hop as small polarons."}}, "run_times": {"this_property": ["r²SCAN single point with band energies, 6 runs (10 atoms, 300 k-points, spin-polarised): from 13 s (bands at 41 k-points) to 55 s (bands at 289 k-points) on 16 vCPUs, summing to 3.9 min.", "r²SCAN single point with band energies (10 atoms, 300 k-points, bands at 1 k-point, spin-polarised): 74 s on 4 vCPUs (Intel Xeon).", "BoltzTraP2, band interpolation and Boltzmann transport (10 atoms, 20 bands, 628 irreducible k-points): 44 s on 4 vCPUs (AMD EPYC).", "Together these used 70 vCPU-minutes."]}}